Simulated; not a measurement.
{"formula": "Ba3Ti2O7", "space_group": "Fmm2", "property": "point defect", "of": {"defect": "Cl on O's site", "site": ["O", "8c", 0, 0.1861, 0.5142]}, "method": {"name": "HSE06 supercell at one k-point, with the atoms held where r²SCAN left them after a search in PBEsol, and corrected for its size", "program": "VASP 6.6.1, with our DFT code for the band gap and the permittivities, and pydefect 0.10.1 for the correction", "known_error": "Twenty donors' levels were 0.13 eV from measured ones on average, but the eight deeper than 0.1 eV were 0.3 off and the worst 1.2."}, "notes": ["Charges from +1 to −1 were calculated, in a supercell of 108 atoms whose images lie 12.1 Å apart. There, at one mean-value k-point, away from Γ, VASP relaxed nine defect structures with PBEsol, and then, with r²SCAN, the best at each charge that the defect held. A relaxation stops, often at its first step in the second functional, once it is predicted to gain under 4 meV more in the first or 8 meV in the second, and that gain is counted. One that runs out of steps may have up to 50 meV left. The size correction (after Kumagai and Oba) uses a static permittivity of 27 to 50 by axis. Of three sites it is on the one that is lowest at a charge of +1, by 0.83 and 1.46 eV in PBEsol. Its other charges were started only there, and on another site its levels may differ.", "Only the nearest neighbours are listed, so longer bonds may be left out.", "In such a compound of Ti, HSE06's gap may be too wide as well as too narrow, and the levels' depths err with it.", "The remaining notes are on the crystal's structure and ground state.", "The gap in r²SCAN is typically 20 to 30% too narrow, by our tests."], "caution": "Some of these results are doubtful; see the notes after them.", "structure": {"cell": {"a": 5.697, "b": 21.234, "c": 5.714}, "sites": [["Ba", "4a", 0, 0, 0], ["Ba", "8c", 0, 0.1835, 0.0014], ["Ti", "8c", 0, 0.095, 0.4882], ["O", "4a", 0, 0, 0.5147], ["O", "8c", 0, 0.1861, 0.5142], ["O", "16e", 0.245, 0.0945, 0.2659]], "relaxed_in": "r²SCAN", "starting_structure": "a calculated one from the Materials Project"}, "values": {"host_band_gap_eV": 3.87, "stable_charges": [1, 0], "transition_levels": [{"charges": "+1/0", "above_valence_band_eV": null, "below_conduction_band_eV": null}]}, "ground_state": {"method": "r²SCAN", "program": "our DFT code", "energy_above_hull_meV_per_atom": 5, "magnetic_order": "none"}, "notes_on_the_results": {"notes": ["VASP then ran HSE06 on two of the defect's structures and on the perfect cell, with the atoms held. Those are the states that were stable in r²SCAN or might become so, and the hybrid hasn't tested any other charge. The valence-band top is the perfect cell's highest level, moved by r²SCAN's step from its k-point to the true top, and the gap of 3.9 eV is HSE06's by our DFT code.", "A carrier is widely spread in the hybrid. In so small a cell its exchange with itself and the size correction then make its level too deep, so that isn't settled.", "As the Fermi level rises through the gap, the defect's charge goes from +1 to 0. (+1/0) isn't settled, and came out 3.59 eV above the valence-band top and 0.28 eV below the conduction-band bottom. No negative state was found to be stable in the gap.", "Counting from the valence-band top, the study from r²SCAN's energies, in the same gap, has (+1/0) shallow, about 0.015 eV from the conduction-band bottom by a hydrogen-like model.", "At a charge of +1, it has 1 Ti at 2.52 Å, 5 Ba at 2.75 to 3.04 Å and 4 O at 3.00 to 3.02 Å, where O had 1 Ti at 1.94 Å, 5 Ba at 2.77 to 2.93 Å and 4 O at 2.78 to 2.82 Å, and lies 0.3 Å off the site. At a charge of 0, with one unpaired electron, it has 1 Ti at 2.53 Å, 5 Ba at 2.76 to 3.02 Å and 4 O at 2.99 to 3.02 Å, where O had 1 Ti at 1.94 Å, 5 Ba at 2.77 to 2.93 Å and 4 O at 2.78 to 2.82 Å, and lies 0.3 Å off the site.", "At a charge of 0 a carrier has a wide orbital, which in so small a cell gains up to 0.08 eV too much by exchange with itself, so it may be bound that much less.", "At a charge of −1 the extra electrons spread widely from each of the search's usual starting structures that settled in PBEsol, whose conduction band lies too low. So three distorted starting structures were relaxed again at a k-point where that band lies 0.39 eV higher. None gave a settled structure with those electrons localised in the gap. A DX centre isn't ruled out."]}, "run_times": {"this_property": ["Our DFT code, r²SCAN single point (12 atoms, 64 k-points): 15 s on 4 vCPUs (Intel Xeon Platinum 8375C).", "Our DFT code, HSE06 single point with band energies (12 atoms, 64 k-points, bands at 2 k-points): 19 min on 16 vCPUs (AMD EPYC).", "Our DFT code, r²SCAN single point with band energies (12 atoms, 135 k-points, bands at 4 k-points): 16 s on 4 vCPUs (AMD EPYC).", "Our DFT code, r²SCAN DFPT Γ-point phonons, permittivity and Born charges with their ground state (12 atoms, 96 k-points, further k-points of its own for the field's response): 36 s on 16 vCPUs (AMD EPYC).", "pydefect, finite-size charge corrections, 10 runs: 2 to 3 s each on 4 vCPUs, summing to 22 s.", "Its runs, timed or not, include those on the perfect crystal, and the semilocal search for the defect's structures."]}}